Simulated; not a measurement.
{"formula": "Ba2MgSb2", "space_group": "Ibam", "property": "lattice thermal conductivity", "of": {"temperature_K": 600}, "method": {"name": "the phonons' Boltzmann equation with three-phonon, four-phonon and isotope scattering, and wave-like tunnelling between branches, on forces from r²SCAN+rVV10", "program": "The DFT code, phono3py 4.13 and FourPhonon 1.3, with our own scripts for the force constants", "known_error": "In our test of r²SCAN near 300 K on 7 crystals with such strongly damped phonons, it was typically a factor of 1.4 from the measured value, and mostly too low."}, "notes": ["The crystal is taken as perfectly ordered, and any mixing of its elements on one kind of site, as in a solid solution, would usually lower the conductivity, and greatly if their masses differ widely.", "The conductivity is a mean over directions, for the perfect lattice as it is at 0 K, whether or not that survives to this temperature.", "The force constants were fitted to the forces in 128 randomly displaced supercells, with Born charges found by perturbation theory with r²SCAN.", "The strongest bonds set the cubic forces' share, which says little of a loosely held atom.", "The carriers' medians are weighted by the heat that each mode carries, and that of the free path needn't be the product of the other two. These medians follow whichever modes still carry the heat, so more scattering can raise them.", "Branches are counted from the lowest at each wavevector.", "The phonons' mesh has 990 wavevectors, and a listed mode's share of the heat is that of all its equivalent wavevectors together. The modes nearest Γ also stand for the longer waves that the mesh misses, so their shares, and those of the lowest frequencies, depend on the mesh. The four-phonon rates are sampled at random, so the lifetime and share of a mode that is scattered mostly that way can be far off.", "Tunnelling between branches is in the conductivity, and is left out of the shares of the heat and of the medians.", "Wavevectors q are in the reciprocal axes of the conventional cell. After ≡ comes the shortest equivalent one.", "The values leave out spin–orbit coupling.", "The remaining notes are on the crystal's structure and ground state.", "Without spin–orbit coupling, a narrow gap in r²SCAN+rVV10 of a compound of Sb, Te, Hg or Tl can be too wide as well as too narrow."], "caution": "Some of these results are doubtful; see the notes after them.", "values": {"conductivity_W_per_m_K": 0.76, "conductivity_by_axis_W_per_m_K": {"a": 0.64, "b": 0.62, "c": 1.0}, "isotopically_pure_conductivity_W_per_m_K": 0.76, "conductivity_in_100_nm_grains_W_per_m_K": 0.64, "conductivity_by_axis_within_one_100_nm_grain_W_per_m_K": {"a": 0.53, "b": 0.51, "c": 0.87}, "frequency_below_which_heat_is_carried_in_100_nm_grains_cm-1": {"50%": 38, "90%": 91}, "percent_of_heat_by_the_lowest_three_branches_in_100_nm_grains": 60, "lattice_thermal_diffusivity_mm2_per_s": 0.69, "isochoric_heat_capacity_MJ_per_m3_K": 1.1, "heat_carriers": {"median_free_path_nm": 8.9, "median_speed_km_per_s": 1.6, "median_lifetime_ps": 4.8, "percent_of_heat_capacity_that_carries_half_the_heat": 1.4}, "frequency_below_which_heat_is_carried_cm-1": {"50%": 33, "90%": 84}, "percent_of_heat_by_frequency_cm-1": {"0 to 20": 27, "20 to 40": 34, "40 to 60": 14, "60 to 80": 14, "80 to 100": 6, "100 to 120": 2, "over 120": 3}, "percent_of_heat_by_branch": {"1": 22, "2": 23, "3": 22, "4": 3, "5": 2, "6": 2, "7 to 30": 26}, "modes_that_carry_the_most_heat": [{"branch": 3, "at": "q = (1/9, 1/5, 1/11)", "equivalent_wavevectors": 8, "frequency_cm-1": 27, "speed_km_per_s": 3.2, "lifetime_ps": 14, "percent_of_heat": 2.9}, {"branch": 1, "at": "q = (0, 0, 1/11)", "equivalent_wavevectors": 2, "frequency_cm-1": 7, "speed_km_per_s": 1.7, "lifetime_ps": 110, "percent_of_heat": 2.0}, {"branch": 3, "at": "q = (0, 1/5, 1/11)", "equivalent_wavevectors": 4, "frequency_cm-1": 21, "speed_km_per_s": 3.2, "lifetime_ps": 17, "percent_of_heat": 2.0}, {"branch": 1, "at": "q = (0, 1/5, 0)", "equivalent_wavevectors": 2, "frequency_cm-1": 8, "speed_km_per_s": 1.6, "lifetime_ps": 110, "percent_of_heat": 1.9}, {"branch": 2, "at": "q = (0, 0, 1/11)", "equivalent_wavevectors": 2, "frequency_cm-1": 9, "speed_km_per_s": 2.0, "lifetime_ps": 80, "percent_of_heat": 1.9}, {"branch": 3, "at": "q = (1/9, 1/5, 0)", "equivalent_wavevectors": 4, "frequency_cm-1": 23, "speed_km_per_s": 3.2, "lifetime_ps": 15, "percent_of_heat": 1.9}, {"branch": 2, "at": "q = (1/9, 0, 0)", "equivalent_wavevectors": 2, "frequency_cm-1": 10, "speed_km_per_s": 2.0, "lifetime_ps": 61, "percent_of_heat": 1.7}, {"branch": 3, "at": "q = (1/9, 0, 1/11)", "equivalent_wavevectors": 4, "frequency_cm-1": 23, "speed_km_per_s": 3.4, "lifetime_ps": 13, "percent_of_heat": 1.7}], "heat_capacity_weighted_anharmonic_linewidth_percent_of_frequency": 4.2, "cubic_forces_at_classical_thermal_displacements_percent_of_harmonic": 28, "four_phonon_percent_of_heat_carrying_phonons_scattering": 16, "tunnelling_percent_of_conductivity": 17}, "structure": {"cell": {"a": 7.424, "b": 14.312, "c": 7.047}, "sites": [["Ba", "8j", 0.1887, 0.3589, 0], ["Mg", "4a", 0, 0, 0.25], ["Sb", "8j", 0.2141, 0.1128, 0]], "relaxed_in": "r²SCAN+rVV10", "starting_structure": "a guess, made by putting other elements into another crystal's structure, and relaxing or resizing it with learned potentials"}, "ground_state": {"method": "r²SCAN+rVV10", "program": "dft", "energy_above_hull_meV_per_atom": 0, "magnetic_order": "none"}, "notes_on_the_results": {"notes": ["The conductivity would be 20% higher without four-phonon scattering, and 1% lower in the relaxation-time approximation.", "Our own correction for the longest sound waves, which phono3py's mesh samples poorly, gives 9% of the conductivity.", "The grains' walls are taken to scatter every phonon. The conductivity in grains includes 0.13 W/(m K) of tunnelling, which was calculated again with the walls' scattering added to the modes' widths. The values by axis within one grain include tunnelling.", "Tunnelling isn't calculated again for the mean values without four-phonon scattering and with one isotope of each element, but is held at 0.13 W/(m K).", "By the fitted force constants, the lowest optical mode at Γ is 56 cm⁻¹, with 72% of its kinetic energy on Sb and 28% on Ba; and the lowest mode of the waves that double the cell, at the zone-boundary point q = (0, 0, 1) ≡ (0, 1, 0), is 26 cm⁻¹, moving the atoms mostly along a, with 54% of its kinetic energy on Sb and 40% on Ba. Under 40 cm⁻¹ the fit can be off by tens of cm⁻¹, and can hide a weak instability. A mode can be low because its atoms are heavy, so these shares needn't show which atom is held most loosely.", "At 600 K its phonons are strongly damped. Heat then also shifts their frequencies, which is left out, and can change the value by a third or more.", "A separate calculation of its harmonic spectrum, by frozen waves, found no imaginary mode at its own wavevectors."]}, "run_times": {"this_property": ["Drawing of randomly displaced supercells: 1 s on 4 vCPUs (AMD EPYC).", "r²SCAN+rVV10 single point, 130 runs: from 7 s (40 atoms, 4 k-points) to 23 s (50 atoms, 9 k-points) on 16 vCPUs (AMD EPYC), summing to 30 min.", "r²SCAN+rVV10 single point, 2 runs (30 atoms, 4 k-points): 18 to 19 s each on 4 vCPUs (AMD EPYC).", "r²SCAN DFPT permittivity and Born charges with their ground state (10 atoms, 72 k-points, 324-point k-mesh for the density and further k-points of its own for the field's response): 2.5 min on 16 vCPUs (AMD EPYC).", "phono3py and FourPhonon, phonon Boltzmann transport with three-phonon scattering and randomly sampled four-phonon processes, after a fit of force constants to given forces (10 atoms, 990 three-phonon q-points): 3.7 min on 16 vCPUs (AMD EPYC).", "Together these used 9.8 vCPU-hours."]}}